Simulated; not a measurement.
{"formula": "CaRuO4", "space_group": "P-1", "property": "Mössbauer parameters", "of": {"nucleus": "99Ru"}, "method": {"name": "r²SCAN", "program": "dft", "known_error": "In our tests its isomer shifts missed 11 measured ones by 0.06 mm/s on average, of a range of 1.9."}, "notes": ["The parameters are for atoms at rest. Velocities are for the γ ray of 89.4 keV. The coupling is eQVzz, for the excited level's tabulated quadrupole moment Q of +231 mb (Stone, IAEA, INDC(NDS)-0833, 2021).", "The hyperfine field rests on the calculated magnetic order, leaves out its orbital and dipolar parts, which can be as large, and isn't given as a value. In our tests on two oxides, with parallel spins, it was 0.9 and 2.9 times the measured one.", "The isomer shift is against Ru metal, from the density at the nucleus by a straight line that is fitted to the measured shifts of 11 sites. Four of those are complex ions, which we calculated in salts of our own choice. We haven't compared this nucleus's calculated couplings with measured ones.", "The gradients are those of the magnetic state, whose order, uneven filling of the orbitals or slight distortion can give a site a gradient or an asymmetry that the structure's symmetry forbids.", "The gradient at Ru depends on how its open d shell is filled, which spin–orbit coupling, left out here, can change. In our tests on four salts of Fe with nearly degenerate d orbitals, the splittings were mostly 1.6 to 3 times too large.", "Where the asymmetry is near 1, the signs and Vzz's axis say little.", "The remaining notes are on the crystal's structure and ground state.", "r²SCAN can choose the wrong magnetic order, or give one to a crystal that really has none."], "caution": "The crystal's structure or ground state is in some doubt; see the notes after the results.", "structure": {"cell": {"a": 5.057, "b": 5.333, "c": 6.475, "alpha": 111.15, "beta": 107, "gamma": 93.1}, "sites": [["Ca", "2i", 0.1125, 0.352, 0.2359], ["Ru", "2i", 0.3864, 0.1353, 0.7136], ["O", "2i", 0.1267, 0.3006, 0.5902], ["O", "2i", 0.2209, 0.058, 0.9002], ["O", "2i", 0.2961, 0.6467, 0.0876], ["O", "2i", 0.452, 0.7981, 0.5565]], "relaxed_in": "r²SCAN", "starting_structure": "a calculated one from the Alexandria database"}, "values": {"sites": {"Ru": {"isomer_shift_mm_per_s": 0.4, "quadrupole_coupling_mm_per_s": 0.76, "Vzz_1e21_V_per_m2": 9.86, "asymmetry": 0.84, "Vzz_axis": "at 19° to its shortest bond (to O)", "contact_hyperfine_field_T": null}}}, "ground_state": {"method": "r²SCAN", "program": "dft", "energy_above_hull_meV_per_atom": 14, "magnetic_order": "antiferromagnetic"}, "notes_on_the_results": {"notes": ["At Ru the calculation gives a contact hyperfine field of size 27.0 T.", "By Löwdin's projections, Ru's d orbitals hold 5.92 electrons, and dxy + dx²−y² − (dxz + dyz)/2 − dz² is +0.12, with z along the axis of Vzz. These counts move charge from anions to cations, so they compare only between sites with like neighbours, and to about 0.03 electron. A positive imbalance makes Vzz more positive, but uneven p orbitals, which aren't counted, often outweigh it.", "The remaining notes are on the crystal's structure and ground state.", "The crystal's relaxation began in space group I4_1/a with 12 atoms in the primitive cell, and didn't keep that symmetry.", "Another structure of this formula, one from OQMD in space group Pbcn, lies 10 meV per atom below the crystal.", "Without a U, the gap in r²SCAN of a compound with moments on an open d shell can be several times too narrow.", "The ground state leaves out spin–orbit coupling, which is strong on Ru, and can change or remove the moments, and with them the order and any gap."]}, "run_times": {"this_property": ["r²SCAN single point with electric field gradients (24 atoms, 128 k-points, spin-polarised): 23 s on 16 vCPUs (AMD EPYC).", "r²SCAN single point (24 atoms, 128 k-points, spin-polarised): 24 s on 16 vCPUs (AMD EPYC).", "Together these used 13 vCPU-minutes."]}}